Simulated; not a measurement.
{"formula": "Th4AmO10", "space_group": "I4/mmm", "property": "optical response and colour of a metal", "method": {"name": "r²SCAN", "program": "dft", "known_error": "In our tests on 21 metals, its reflectance near 633 nm missed the measured one by 4 percentage points in the median, but by 19 to 28 in copper, TiN and AuAl₂, and in an earlier test by 38 in VN."}, "notes": ["The spectrum is that of independent particles, without local fields or spin–orbit coupling. The free electrons' damping isn't calculated, but taken as 0.1 eV. The transitions between bands are smeared by 0.1 eV, and their lifetimes, which would smooth peaks and dips, are left out.", "A reflectance is a flat surface's at normal incidence, and the colour is that of its mirror reflection in daylight. They and ε are means over polarisations. The film is free-standing and has that mean ε, and the sunlight is AM1.5G. The sphere is far smaller than the wavelength, and a value for a range is a mean over photon energy.", "These are the figures of the magnetic order that is given, and can change much with that order. The plasma energy and colour can be far off if the moments are false. Correlation, which makes the electrons of a narrow f band heavier, is left out, so the real plasma energies are probably lower. r²SCAN misplaces the f levels of Am, so the transitions from or to them are unreliable.", "The lowest plasmon is taken as the first energy at which ε₁ rises through zero with an ε₂ under 2, or under 5 if that zero is sharp. The strongest peak of energy loss can lie far higher.", "The remaining notes are on the crystal's structure and ground state.", "Nearly all the compounds of Am from which the hull is built are copies of like elements' compounds, so a missing competing phase is likelier than usual.", "A partly filled 5f shell has several states in r²SCAN, and a calculation can end in one that is up to 0.1 eV per atom above the lowest, with another gap and another ranking of the magnetic orders. In our tests against measurement, r²SCAN bound trivalent americium too weakly, by about 0.8 eV for each Am atom, and tetravalent by 0.4. So it can make americium divalent where it really isn't.", "r²SCAN can give a metal moments that are too large, or that the real one lacks, and can choose the wrong order."], "caution": "The crystal's structure or ground state is in some doubt; see the notes after the results.", "values": {"unscreened_plasma_energy_of_free_electrons_eV": 0.87, "least_unscreened_plasma_energy_over_polarisations_eV": 0.01, "polarisation_of_plasmon_and_onset": "across c", "lowest_plasmon_eV": 0.66, "interband_onset_eV": null, "width_of_clear_window_above_plasmon_eV": 3.67, "reflectance_percent": {"450 nm": 14, "550 nm": 15, "633 nm": 14, "650 nm": 13}, "permittivity_at_633_nm": {"ε1": 4.7, "ε2": 0.35}, "interband_ε2": {"0.5 eV": 3.7, "0.75 eV": 0.02, "1 eV": 0.34, "1.25 eV": 0.69, "1.5 eV": 0.71, "2 eV": 0.33, "3 eV": 0.37, "5 eV": 1.6}, "colour_CIELAB": {"L*": 45, "a*": -1, "b*": 0, "C*": 1}, "sunlight_absorbed_by_an_opaque_piece_percent": 86, "daylight_through_a_10_nm_film_percent": 91, "width_of_hyperbolic_range_eV": 0.13, "absorption_of_a_small_sphere_in_water_um2_per_um3": {"400 to 700 nm": 1.5, "700 to 1350 nm": 1.4}, "mean_interband_ε2_from_800_to_2500_nm": 0.55}, "structure": {"cell": {"a": 3.929, "c": 27.869}, "sites": [["Th", "4e", 0, 0, 0.1995], ["Th", "4e", 0, 0, 0.4016], ["Am", "2a", 0, 0, 0], ["O", "4d", 0, 0.5, 0.25], ["O", "8g", 0, 0.5, 0.0482], ["O", "8g", 0, 0.5, 0.149]], "relaxed_in": "r²SCAN", "starting_structure": "a guess, made by putting other elements into another crystal's structure, with its cell estimated from like compounds, by learned potentials and a fit to DFT's volumes"}, "ground_state": {"method": "r²SCAN", "program": "dft", "energy_above_hull_meV_per_atom": 21, "magnetic_order": "ferromagnetic", "kind_of_order_is_decided_in_this_method": false}, "notes_on_the_results": {"notes": ["The free electrons' plasma energy is 0.87 eV (1.1 across c and 0.0 along c). The plasmon is given for light polarised across c, where the crystal conducts best. That polarisation's ε₁ first rises through zero at 0.28 eV, but with an ε₂ of 9.9 that is too damped to count as a plasmon. The lowest zero that is sharp, or has little loss, is the plasmon at 0.66 eV. By axis, the lowest plasmons are: 0.66 eV (a zero at 0.28 eV is too damped) across c and none under 8 eV along c.", "Up to 8 eV, the mean ε₂ of the transitions between bands has 5 peaks, of which the lowest in energy and the most prominent are 8.0 at 0.4 eV, 0.78 at 1.4 eV, 0.77 at 3.4 eV and 1.8 at 4.8 eV. For light polarised across c, the ε₂ of the transitions between bands is already over 1 at 0.3 eV, the lowest energy that is looked at, so no onset is given. But it falls under 1 higher up. Counting only energies below 5 eV, it stays there longest from 0.58 eV, and that stretch ends at 4.33 eV. It stays under 1 from the plasmon up to 4.33 eV, which is a clear window of 3.67 eV.", "Between 0.5 and 5 eV, a small sphere of it in water absorbs with its most prominent peak at 0.58 eV, where its cross-section for each volume is 23 μm² per μm³ and ε is −2.9 + 1.5i for the polarisation that absorbs most. The sphere's plasmon needs ε₁ near −3.5 and a small ε₂.", "From 0.51 eV to 0.64 eV the crystal is hyperbolic: ε₁ is negative for one polarisation and positive for another, and in both larger in size than ε₂. The loss matters least at 0.60 eV, where ε is −2.0 + 0.93i across c and 5.3 + 0.01i along c. Its lower end is set by the negative ε₁, and just beyond it ε is −5.7 + 6.3i across c. Its upper end is set by the negative ε₁, and just beyond it ε is −0.28 + 0.48i across c.", "The remaining notes are on the crystal's structure and ground state.", "The ground state's moments on americium are the spins alone, without the orbital moments that spin–orbit coupling brings. The real moments on americium, and their order, may be quite different, or they may vanish.", "The magnetic order is undecided, since the lowest states are too close to rank with confidence.", "The ground state's Fermi level lies about 0.5 eV below a gap of about 0.4 eV, with 1 hole between them for every 15 atoms. r²SCAN puts the filled 5f levels of americium too high and the empty ones too low, which can close a gap, and then makes its magnetic order unreliable. Such salts are usually insulators, so the real crystal may well have a gap.", "Spin–orbit coupling takes the ground state's density of states at the Fermi level from 0.11 to 0.14 per eV per atom."]}, "run_times": {"this_property": ["r²SCAN single point with independent-particle optics (15 atoms, 648 k-points, 127 empty bands, k·p interpolation between the k-points, spin-polarised): 26 min on 16 vCPUs (AMD EPYC)."]}}